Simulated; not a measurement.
{"formula": "Mn2SnSe4", "space_group": "Pnma", "property": "refractive index and optical absorption", "method": {"name": "r²SCAN+rVV10 by independent particles, moved to HSE06's gap, without excitons, local fields, phonons or spin–orbit coupling", "program": "dft", "known_error": "We have no test on magnets, and in our tests on 54 other crystals with direct gaps over 1.2 eV, it missed the refractive index measured below the gap by 3% on average."}, "notes": ["HSE06 can hold up moments and open a false gap in a compound that is really a metal, as many with one d electron or a mixed valence are.", "The onsets share the error of HSE06's gap. In our tests on eight chalcogenides of divalent manganese, HSE06 missed the measured gap by 0.3 eV on average, and was about 1 eV too narrow in the one oxide.", "Coordinates of k are in the reciprocal axes of the conventional cell.", "The remaining notes are on the crystal's structure and ground state.", "Without a U, the gap in r²SCAN+rVV10 of a compound with moments on an open d shell can be several times too narrow.", "r²SCAN+rVV10 can choose the wrong magnetic order, or give one to a crystal that really has none."], "caution": "Some of these results are doubtful; see the notes after them.", "structure": {"cell": {"a": 13.452, "b": 7.789, "c": 6.496}, "sites": [["Mn", "4a", 0, 0, 0], ["Mn", "4c", 0.2309, 0.25, 0.5009], ["Sn", "4c", 0.4116, 0.25, 0.0801], ["Se", "4c", 0.081, 0.25, 0.244], ["Se", "4c", 0.4078, 0.25, 0.694], ["Se", "8d", 0.1701, 0.0019, 0.7626]], "relaxed_in": "r²SCAN+rVV10", "starting_structure": "a calculated one from the Materials Project"}, "values": {"refractive_index_at_long_wavelengths": 2.82, "electronic_permittivity": 7.95, "refractive_index_at_589_nm": 3.21, "refractive_index_at_589_nm_by_polarisation": {"along a": 3.12, "along b": 3.09, "along c": 3.42}, "birefringence_at_long_wavelengths": 0.247, "birefringence_at_589_nm": 0.333, "abbe_number": null, "onset_of_direct_absorption_at_1_per_μm_eV": 1.64, "onset_above_band_gap_eV": 0.33, "onset_of_direct_absorption_at_10_per_μm_eV": 2.41, "direct_absorption_at_589_nm_per_μm": 5.4, "efficiency_of_an_ideal_solar_cell_0.5_μm_thick_by_direct_absorption_percent": 22.6}, "ground_state": {"method": "r²SCAN+rVV10", "program": "dft", "energy_above_hull_meV_per_atom": 35, "magnetic_order": "antiferromagnetic"}, "notes_on_the_results": {"notes": ["Every transition is moved up by 0.78 eV, which makes the least direct gap 1.42 eV, as in HSE06. The band gap in HSE06 is 1.31 eV, and without phonons nothing is absorbed between the two.", "The transition across r²SCAN+rVV10's least direct gap, at a point near k = (0.03, 0, 0.41), is forbidden or nearly so: its Kane energy 2|p|²/m is under 0.01 eV. The first transition at that point whose mean Kane energy is 1 eV or more lies 1.72 eV higher.", "Some polarisation reaches 1 per μm at 1.60 eV, and at 1.83 eV all of them do, a spread of 0.23 eV. By axis, it is first reached at 1.60 eV along a, 1.66 eV along b and 1.83 eV along c. In between, the strongest absorption falls back to 2.0 per μm, at 1.71 eV.", "Up to 8 eV, the mean ε₂, smoothed, has a peak of 9.4 at 5.4 eV.", "Light of 589 nm lies above the direct gap, so the index there is the real part of a complex one, which we haven't tested and which can change fast with the wavelength. The mean index rises by 0.0336 from 656 to 486 nm, for an Abbe number of 65.8, which doesn't count, since the crystal absorbs at or near those wavelengths.", "Sunlight (AM1.5G) offers 35.6 mA/cm² above the band gap of 1.31 eV, of which a film 500 nm thick on a mirror, with no reflection at its front, absorbs 24.4 by direct transitions. With only the radiative loss of a perfect absorber with that gap, a film's efficiency would be 22.6%. That is as uncertain as the absorption near the edge.", "The shift exceeds the gap that it corrects, so the strength of the absorption near the edge is uncertain. Where that absorption is strong, the index is uncertain too, even at long wavelengths. In a magnet one shift for all transitions is crude, and those within an ion's own shell, which colour many such crystals, are missing."]}, "run_times": {"this_property": ["HSE06 single point with band energies (28 atoms, 18 k-points, bands at 7 k-points, spin-polarised): 2.0 min on 32 vCPUs (AMD EPYC).", "r²SCAN+rVV10 single point with independent-particle optics, 2 runs (28 atoms, 72 k-points, spin-polarised): 2.6 min (1 k-point for the optics, 81 empty bands) and 73 min (165 empty bands) on 16 vCPUs (AMD EPYC).", "Together these used 21 vCPU-hours."]}}